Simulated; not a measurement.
{"formula": "Li5NI2", "space_group": "Immm", "property": "elastic stiffness", "method": {"name": "r²SCAN, from the stresses under strains of about 1% with the atoms relaxed, at 0 K", "program": "dft", "known_error": "In our tests of r²SCAN on semiconductors and insulators without moments, the bulk modulus was typically 6% from the measured one (167 crystals), and the shear modulus 4%, mostly too high (57)."}, "notes": ["The constants are the independent ones, in Voigt's notation, with x along a and y in the plane of a and b.", "The first three moduli are a polycrystal's, as Hill's means of Reuss's and Voigt's bounds, and they give the sound speeds and the Debye temperature. The hydrostatic bulk modulus is a single crystal's, in the limit of zero pressure. The minimum conductivity is Cahill's estimate of what vibrations alone would carry in the same solid fully disordered, at high temperature, and isn't the crystal's.", "An elastically stable crystal can still have unstable vibrations.", "The values leave out spin–orbit coupling.", "The remaining notes are on the crystal's structure and ground state.", "The gap in r²SCAN is typically 20 to 30% too narrow, by our tests."], "caution": "The crystal's structure or ground state is in some doubt; see the notes after the results.", "structure": {"cell": {"a": 4.075, "b": 6.454, "c": 12.388}, "sites": [["Li", "2a", 0, 0, 0], ["Li", "8l", 0, 0.2963, 0.3881], ["N", "2b", 0, 0.5, 0.5], ["I", "4j", 0.5, 0, 0.3297]], "relaxed_in": "r²SCAN", "starting_structure": "a calculated one, made by putting other elements into a structure from the Materials Project or the Crystallography Open Database and relaxing it with the learned potential PET-OMat"}, "values": {"bulk_modulus_GPa": 24.4, "shear_modulus_GPa": 14.5, "young_modulus_GPa": 36.3, "poisson_ratio": 0.25, "elastically_stable": true, "elastic_constants_GPa": {"C11": 64.4, "C12": 17.0, "C13": 7.5, "C22": 40.6, "C23": 13.8, "C33": 41.9, "C44": 11.7, "C55": 8.0, "C66": 22.7}, "density_g_per_cm3": 3.08, "hydrostatic_bulk_modulus_GPa": 24.0, "bulk_modulus_bounds_GPa": [24.0, 24.8], "shear_modulus_bounds_GPa": [13.3, 15.7], "universal_anisotropy_index": 0.96, "bulk_over_shear_modulus": 1.68, "young_moduli_along_x_y_z_GPa": [57.2, 32.7, 37.2], "linear_compressibilities_along_x_y_z_per_TPa": [9.63, 14.7, 17.3], "longitudinal_sound_speed_km_per_s": 3.77, "transverse_sound_speed_km_per_s": 2.17, "mean_sound_speed_km_per_s": 2.41, "debye_temperature_K": 263, "minimum_lattice_thermal_conductivity_W_per_m_K": 0.6}, "ground_state": {"method": "r²SCAN", "program": "dft", "energy_above_hull_meV_per_atom": 0, "magnetic_order": "none"}, "notes_on_the_results": {"notes": ["The remaining notes are on the crystal's structure and ground state.", "The competing phase LiI in space group P6_3mc has its ions in tetrahedra, and isn't the usual form, which is rock salt."]}, "run_times": {"this_property": ["r²SCAN relaxation in a fixed cell for the elastic constants, 6 runs (8 atoms, 120 k-points): from 4 s to 15 s (both of those: 3 steps) on 16 vCPUs, summing to 50 s.", "r²SCAN relaxation in a fixed cell for the elastic constants (8 atoms, 120 k-points, 1 step): 12 s on 4 vCPUs (Intel Xeon).", "Together these used 14 vCPU-minutes."]}}